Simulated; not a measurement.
{"formula": "ZnMoF6", "space_group": "R-3", "property": "phonon spectrum", "method": {"name": "harmonic phonons by finite displacements in r²SCAN+U", "program": "The DFT code for the forces and phonopy 4.13 for the interpolation, with our own scripts for the force constants and sums", "known_error": "In our tests of r²SCAN on magnetic insulators, mostly with a U, the highest optical frequency at Γ, without any longitudinal shift, was typically 1% from the measured one and at worst 35% (17 crystals), and the entropy, which lacks the spins' part, up to 22% too low (4)."}, "notes": ["The force constants are from frozen waves at 4 distinct wavevectors, on a superlattice that is at least 10 Å across.", "The LO–TO splitting is from Born charges and ε∞ found by perturbation theory with PBEsol+U, on the crystal as relaxed in PBEsol+U, with a U of 4.38 eV on Mo, so the longitudinal modes and the highest frequency are less sure than the rest.", "The optical frequencies at Γ are without the shift of the longitudinal modes.", "The sums over the modes are given whether or not the crystal survives to each temperature, and leave out anharmonicity, thermal expansion and the spins' part.", "An instability between the calculated wavevectors could be missed, as could a weak one to a uniform strain.", "The Debye temperature is that of a Debye spectrum with the same mean frequency, and can lie far from the usual one, which rests on the sound waves.", "Wavevectors q are in the reciprocal axes of the conventional cell.", "The remaining notes are on the crystal's structure and ground state.", "The gap in r²SCAN+U may be too narrow, but a U on Mo or W can also open a gap in a crystal that is really a metal.", "r²SCAN+U can choose the wrong magnetic order, or give one to a crystal that really has none."], "caution": "Some of these results are doubtful; see the notes after them.", "structure": {"cell": {"a": 5.077, "c": 14.115}, "sites": [["Zn", "3a", 0, 0, 0], ["Mo", "3b", 0, 0, 0.5], ["F", "18f", 0.0075, 0.3733, 0.2498]], "relaxed_in": "r²SCAN+U (U = 2.7 eV on Mo)", "starting_structure": "a calculated one from the Materials Project"}, "values": {"has_imaginary_modes": false, "highest_frequency_cm-1": 672, "optical_frequencies_at_gamma_cm-1": [118, 118, 133, 133, 175, 192, 192, 197, 197, 214, 219, 248, 319, 319, 321, 332, 332, 518, 518, 532, 640], "highest_longitudinal_frequency_at_gamma_cm-1": 664, "frequencies_at_zone_boundary_cm-1": {"q = (0, 1/2, 1)": [56, 66, 90, 114, 137, 150, 152, 160, 171, 174, 187, 209, 211, 236, 251, 313, 327, 329, 340, 523, 527, 533, 555, 615], "q = (0, 0, 3/2)": [64, 64, 92, 92, 134, 142, 161, 161, 167, 167, 221, 224, 237, 237, 286, 286, 296, 309, 383, 383, 486, 486, 630, 672], "q = (1/2, 0, 1/2)": [82, 93, 96, 102, 102, 139, 139, 149, 176, 194, 211, 235, 255, 256, 284, 286, 294, 318, 355, 403, 492, 499, 629, 644]}, "dispersion_cm-1": {"(ζ, 0, 0)": {"ζ = 0": [0, 0, 0, 118, 118, 133, 155, 175, 192, 197, 197, 208, 214, 219, 248, 319, 321, 332, 332, 337, 518, 532, 640, 642], "ζ = 3/8*": [59, 64, 96, 108, 111, 139, 151, 160, 171, 188, 220, 228, 232, 250, 271, 279, 317, 326, 346, 390, 511, 515, 626, 637], "ζ = 3/4*": [44, 85, 95, 99, 127, 132, 151, 158, 167, 196, 205, 222, 236, 256, 274, 288, 296, 327, 368, 393, 490, 529, 625, 640], "ζ = 9/8*": [55, 62, 95, 105, 108, 146, 152, 154, 169, 187, 214, 220, 227, 245, 271, 292, 308, 318, 356, 394, 497, 507, 629, 658], "ζ = 3/2": [56, 66, 90, 114, 137, 150, 152, 160, 171, 174, 187, 209, 211, 236, 251, 313, 327, 329, 340, 523, 527, 533, 555, 615]}, "(ζ, ζ, 0)": {"ζ = 0": [0, 0, 0, 118, 118, 133, 155, 175, 192, 197, 197, 208, 214, 219, 248, 319, 321, 332, 332, 337, 518, 532, 640, 642], "ζ = 1/6*": [30, 68, 72, 102, 120, 142, 158, 164, 178, 183, 211, 226, 236, 241, 256, 299, 305, 333, 346, 369, 506, 531, 629, 639], "ζ = 1/4*": [50, 90, 97, 100, 122, 136, 140, 156, 181, 188, 219, 226, 231, 262, 266, 282, 298, 330, 365, 392, 497, 537, 621, 630], "ζ = 1/3*": [68, 80, 94, 119, 120, 134, 142, 156, 183, 193, 202, 221, 228, 255, 264, 291, 307, 326, 364, 425, 507, 543, 605, 621], "ζ = 1/2": [56, 66, 90, 114, 137, 150, 152, 160, 171, 174, 187, 209, 211, 236, 251, 313, 327, 329, 340, 523, 527, 533, 555, 615]}, "(0, 0, ζ)": {"ζ = 0": [0, 0, 0, 118, 118, 133, 133, 192, 192, 197, 197, 198, 219, 242, 248, 319, 319, 327, 332, 332, 518, 518, 640, 664], "ζ = 3/8*": [25, 25, 41, 115, 115, 136, 136, 182, 182, 191, 209, 209, 218, 243, 253, 313, 313, 326, 341, 341, 515, 515, 638, 666], "ζ = 3/4*": [47, 47, 79, 106, 106, 142, 142, 176, 177, 177, 217, 221, 221, 238, 269, 302, 302, 322, 358, 358, 505, 505, 634, 669], "ζ = 9/8*": [60, 60, 95, 95, 111, 152, 152, 159, 172, 172, 218, 231, 232, 232, 286, 292, 292, 315, 375, 375, 492, 492, 631, 671], "ζ = 3/2": [64, 64, 92, 92, 134, 142, 161, 161, 167, 167, 221, 224, 237, 237, 286, 286, 296, 309, 383, 383, 486, 486, 630, 672]}}, "density_of_states": {"bin_width_cm-1": 40, "percent_of_modes": [1, 6, 11, 13, 11, 12, 8, 8, 7, 3, 2, 1, 4, 4, 1, 6, 1]}, "mean_frequency_cm-1": 267, "mean_frequency_by_element_cm-1": {"Zn": 183, "Mo": 261, "F": 282}, "debye_temperature_of_the_mean_frequency_K": 512, "widest_gap_cm-1": 0, "zero_point_energy_meV_per_atom": 49.6, "vibrational_free_energy_meV_per_atom": {"50 K": 49, "100 K": 47, "200 K": 33, "298 K": 11, "600 K": -97, "1000 K": -297}, "vibrational_entropy_J_per_K_mol_atoms": {"50 K": 2.3, "100 K": 7.6, "200 K": 17.9, "298 K": 25.8, "600 K": 41.7, "1000 K": 54.1}, "isochoric_heat_capacity_J_per_K_mol_atoms": {"50 K": 4.6, "100 K": 11.2, "200 K": 18.2, "298 K": 21.2, "600 K": 23.8, "1000 K": 24.5}, "isochoric_specific_heat_at_298_K_J_per_g_K": 0.616, "mean_on_site_force_constant_N_per_m": {"Zn": 165, "Mo": 584, "F": 119}, "rms_displacement_along_one_axis_at_298_K_Å": null, "rms_displacement_along_one_axis_at_0_K_Å": null, "rms_displacement_by_axis_at_298_K_Å": null}, "ground_state": {"method": "r²SCAN+U", "program": "dft", "energy_above_hull_meV_per_atom": 0, "magnetic_order": "ferromagnetic", "kind_of_order_is_decided_in_this_method": false}, "notes_on_the_results": {"notes": ["No mode is imaginary at the wavevectors that were calculated. Between them the interpolation dips to 5i cm⁻¹ in a few modes, which is probably its own error. Calculated directly at q = (0, 1/8, 1/4), where it gave 4i, the lowest mode is 18 cm⁻¹.", "The zone's boundary is listed only where a wave doubles the cell. The softest mode there has 38% of its kinetic energy on Mo, 31% on Zn and 31% on F.", "The spectrum has no gap wider than 6 cm⁻¹.", "The displacements are unsettled and may be far off, and the sums at 50 to 200 K are less sure than the rest, since they rest on the longest waves, which the interpolation makes too soft.", "The forces are those of its calculated ferromagnetic order at 0 K.", "The dispersion's lines are in the reciprocal axes of the conventional cell, and run from Γ up to the wave that doubles the primitive cell. A point with * is interpolated, which is least sure for the lowest branches, and can make a real mode imaginary. At ζ = 0 the longitudinal modes have their shift for that direction. Here the interpolation may well make the lowest modes too soft.", "The remaining notes are on the crystal's structure and ground state.", "The magnetic order is undecided, since the lowest states are too close to rank with confidence.", "The gap depends on the order: in r²SCAN+U and on the same k-points, another state, with opposed spins and no net moment, has a gap that is 0.05 eV wider."]}, "run_times": {"this_property": ["r²SCAN+U single point, 2 runs (8 atoms, spin-polarised): 12 s (6×6×6 k-mesh) and 26 s (240 k-points) on 4 vCPUs (AMD EPYC).", "r²SCAN+U single point, 54 runs (spin-polarised): from 15 s (8 atoms, 6×6×6 k-mesh) to 2.6 min (64 atoms, 30 k-points) on 16 vCPUs (AMD EPYC), summing to 45 min.", "PBEsol+U single point, 5 runs (8 atoms, spin-polarised): from 4 s (4×4×4 k-mesh, light settings) to 10 s (7×7×7 k-mesh) on 4 vCPUs (AMD EPYC), summing to 32 s.", "PBEsol+U search for the lowest filling of the orbitals, 2 runs (8 atoms, 25 k-points, spin-polarised, light settings): 2 to 11 s each on 4 vCPUs (AMD EPYC).", "PBEsol+U relaxation (8 atoms, 98 k-points, spin-polarised, 7 steps): 13 s on 4 vCPUs (AMD EPYC).", "PBEsol+U single point with band energies, 2 runs (8 atoms, 7×7×7 k-mesh, spin-polarised): 9 s (bands at 33 k-points) and 12 s (bands at 93 k-points) on 4 vCPUs (AMD EPYC).", "PBEsol+U DFPT permittivity and Born charges with their ground state (8 atoms, 162 k-points, further k-points of its own for the field's response, spin-polarised): 18 s on 16 vCPUs (AMD EPYC).", "phonopy, phonon spectrum and thermal properties from given force constants (8 atoms): 3 s on 4 vCPUs (AMD EPYC).", "phonopy, phonon density of states from given force constants (8 atoms): 3 s on 4 vCPUs (AMD EPYC).", "phonopy, phonon dispersion from given force constants (8 atoms): 2 s on 4 vCPUs (AMD EPYC).", "Together these used 12 vCPU-hours."]}}